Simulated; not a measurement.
{"material": "amorphous SiO₂/largely crystalline HfO₂ with an oxide layer of Cs", "family": "dipole layers between amorphous silica and largely crystalline hafnia", "design": {"dopant": "Cs", "codopant": null, "share": 50}, "added_cations_1e14_per_cm2": {"Cs": 7.26}, "method": "Learned potentials made this structure. NEP89 quenched the two films, and PET-MAD relaxed them, and then, with every mass set to 25 u, melted the middle of the stack at 5000 K, held it at 3200 K for 4.5 ps, cooled it to 1400 K in 9 ps and then to 100 K, and relaxed it. r²SCAN at 500 eV (PAW, Γ point, dipole correction) then relaxed it for up to 12 steps, towards 0.12 eV/Å. Atoms tagged 0 stayed where the potentials put them, and those tagged 2 moved as one body. The undoped stacks' and crystalline oxides' values were calculated beforehand in the DFT code, with the same PAW files. A threshold shift is the vacuum step of a blank, which is the same stack with a layer of HfO₂, less this stack's.", "check_against_measurements": "This method missed its check: for six elements, differences between mean shifts were 0.32 V off, where 0.25 was allowed and predicting no change gives 0.44. That supports a large change's direction, and not its size. The other quantities are unchecked. No measured shift was compared for Cs.", "limits": "There is no silicon channel, gate metal or fixed charge, and the layer was put at the interface by hand. The potentials have no explicit long-range electrostatics. PET-MAD's energies favour large dipoles more than r²SCAN's do, so it probably exaggerates differences between layers. The slab's free faces can set its gap. The melt's height is fixed by an assumed volume for each oxide, which the added thickness mostly repeats.", "note": "This is one small glass. Its step scatters from glass to glass by 0.6 to 1.2 V, depending on the layer, so only the mean of many is a prediction. A state's shares are as the DFT code divides it among the atoms, and another division would give other shares.", "zero_of_the_shifts": "The blank only adds HfO₂ to HfO₂, which should shift nothing, yet its vacuum step lies 0.26 ± 0.05 V from that of the stack with no layer, for an unknown cause. So the zero of these shifts is unsure by about that much, and those from the blank were mostly more negative than the measured ones.", "threshold_shift_of_all_cells_V": {"mean": -2.41, "standard_error": 0.131, "cells": 118, "mean_from_the_stack_with_no_layer": -2.133}, "r2SCAN": {"vacuum_step_hafnia_less_silica_eV": 1.772, "slab_gap_eV": 2.017, "highest_filled_state_shares": {"O": 0.91, "Si": 0.0, "Hf": 0.04, "Cs": 0.05}, "lowest_empty_state_shares": {"O": 0.66, "Si": 0.24, "Hf": 0.0, "Cs": 0.1}, "threshold_shift_V": -3.233, "largest_force_left_eV_per_angstrom": 0.978, "dopants": {"Cs": {"effective_coordination_number": 4.39, "oxygen_bond_angstrom": 2.998, "share_of_its_oxygens_on_Si": 0.59, "share_of_its_oxygens_on_Hf": 0.41}}, "Si_O_Si_bridges": 46, "oxygens_on_one_Si": 4, "O_O_bonds": 0}, "structure_from_the_learned_potentials": {"cell_angstrom": [10.5, 10.5, 31.0], "elements": "O Si O O O O O O O O O O O Si Si Si O O Si Si O O O O Si Si O Si Si O Si O Si O O O O Si O Si Si O O O Si O O O O O Si O O O O O O O Si O Si O Si O O Si Si Si Si O O O Hf O O Hf Hf O O O O O O O O O O O O Hf O O O Hf O Hf O O O O O O Hf O Hf O O Hf Hf Hf O O Hf O O O Hf Hf O O O O Hf O Hf Hf O Hf O Hf O Hf O O Hf Hf O O O Hf O O O Hf O Cs O O Cs Cs Cs O Cs Cs Cs Cs", "tags": "011001110001000011001101111100011001001110000010100101100001111000110011111211222221112122211112112122211122112122221122112121221122211222111212111111111111", "positions_angstrom": [[9.02, 7.674, 6.347], [3.729, 6.961, 13.497], [1.19, 6.263, 10.824], [6.569, 7.898, 8.957], [5.704, 0.952, 7.999], [0.187, 8.466, 12.417], [5.425, 6.719, 13.334], [2.263, 1.948, 9.856], [7.184, 9.766, 6.409], [5.627, 4.313, 5.781], [6.888, 3.154, 7.666], [1.267, 3.763, 11.703], [9.786, 10.264, 6.307], [10.114, 6.482, 6.685], [3.222, 9.884, 6.627], [6.782, 3.162, 6.037], [3.131, 6.751, 14.921], [8.83, 10.34, 14.232], [4.653, 4.762, 7.047], [9.652, 3.538, 6.322], [5.742, 6.027, 10.692], [8.334, 7.766, 13.426], [3.261, 10.345, 8.179], [5.818, 2.765, 10.038], [5.225, 5.598, 12.15], [2.576, 6.299, 10.018], [2.221, 9.866, 10.529], [9.419, 7.579, 12.224], [9.175, 4.836, 8.943], [6.327, 1.685, 5.547], [5.993, 0.391, 6.475], [7.21, 9.956, 10.594], [3.388, 8.901, 11.25], [0.166, 2.249, 6.18], [3.303, 5.57, 6.622], [9.822, 5.891, 12.431], [5.41, 5.811, 8.012], [2.508, 6.942, 7.039], [3.589, 7.491, 10.499], [5.369, 2.736, 11.595], [7.813, 8.695, 9.708], [2.224, 7.022, 8.632], [3.272, 8.268, 6.547], [9.987, 6.098, 8.277], [8.67, 9.215, 6.837], [1.891, 0.118, 6.006], [8.636, 7.755, 10.741], [4.352, 3.371, 7.883], [6.083, 1.398, 12.155], [10.084, 5.055, 5.875], [0.534, 0.724, 6.709], [9.797, 4.347, 10.332], [1.067, 7.062, 6.328], [4.692, 9.861, 11.201], [5.844, 4.083, 12.393], [8.748, 9.251, 8.459], [8.274, 3.358, 5.466], [9.363, 3.619, 7.905], [5.638, 2.512, 8.472], [3.754, 2.767, 11.712], [6.135, 10.266, 11.82], [3.576, 5.674, 12.372], [0.279, 5.084, 11.409], [4.597, 10.316, 5.907], [0.81, 0.624, 8.339], [6.348, 6.304, 9.212], [2.554, 3.308, 10.748], [7.76, 9.144, 14.224], [2.168, 0.381, 9.229], [7.698, 5.417, 9.207], [6.472, 9.572, 13.196], [2.977, 4.679, 9.912], [0.211, 7.536, 20.317], [8.973, 8.84, 19.896], [7.195, 8.813, 21.868], [1.969, 0.734, 25.102], [1.958, 10.255, 21.354], [7.216, 6.106, 21.678], [3.718, 7.133, 25.534], [3.718, 9.94, 25.474], [7.217, 9.942, 25.482], [7.22, 1.883, 25.532], [3.719, 4.69, 25.479], [5.263, 1.063, 19.794], [7.199, 3.612, 21.832], [3.719, 6.07, 21.64], [8.959, 4.737, 23.526], [1.968, 8.81, 19.89], [8.968, 7.458, 23.718], [8.968, 0.736, 25.104], [5.467, 9.985, 23.52], [3.717, 0.832, 21.798], [1.945, 6.363, 19.775], [5.469, 10.24, 21.357], [0.223, 8.807, 21.871], [1.969, 5.985, 25.106], [0.217, 3.608, 21.792], [9.002, 1.074, 19.754], [8.958, 9.986, 23.52], [2.088, 3.613, 19.885], [7.217, 4.692, 25.487], [5.468, 4.736, 23.525], [5.47, 0.735, 25.106], [5.375, 3.583, 19.852], [5.511, 4.902, 21.36], [3.732, 8.788, 21.854], [3.719, 1.881, 25.532], [0.22, 3.321, 24.006], [0.211, 2.305, 19.823], [1.933, 4.932, 21.382], [1.966, 4.732, 23.524], [7.088, 1.973, 17.877], [3.721, 8.57, 24.003], [1.97, 2.206, 23.714], [5.469, 7.458, 23.721], [1.966, 9.981, 23.519], [3.71, 7.528, 20.3], [8.949, 4.859, 21.355], [0.217, 9.94, 25.472], [0.22, 7.133, 25.532], [5.463, 8.826, 19.847], [0.245, 0.819, 21.507], [0.219, 8.57, 24.002], [7.186, 0.824, 21.43], [7.219, 3.326, 24.009], [8.974, 10.301, 21.344], [7.22, 7.134, 25.534], [3.72, 3.322, 24.006], [2.127, 1.098, 19.803], [7.209, 2.259, 19.757], [0.221, 1.881, 25.531], [8.968, 5.987, 25.109], [5.471, 2.208, 23.72], [5.491, 6.381, 19.778], [7.233, 7.536, 20.319], [5.47, 5.986, 25.11], [8.969, 2.21, 23.718], [0.218, 4.691, 25.477], [8.912, 3.593, 19.816], [3.716, 2.275, 20.363], [3.728, 3.586, 21.916], [1.969, 7.455, 23.716], [0.214, 6.104, 21.678], [7.218, 8.575, 24.006], [7.208, 8.725, 15.656], [2.005, 4.334, 17.216], [8.962, 6.39, 19.826], [0.316, 2.331, 17.921], [1.051, 0.309, 13.519], [7.772, 2.416, 15.293], [9.424, 10.348, 17.342], [3.218, 8.411, 12.81], [5.152, 10.409, 17.24], [9.342, 1.427, 10.446], [0.31, 7.287, 15.2], [5.94, 6.362, 16.494]]}, "structure_after_r2SCAN": {"cell_angstrom": [10.5, 10.5, 31.0], "elements": "O Si O O O O O O O O O O O Si Si Si O O Si Si O O O O Si Si O Si Si O Si O Si O O O O Si O Si Si O O O Si O O O O O Si O O O O O O O Si O Si O Si O O Si Si Si Si O O O Hf O O Hf Hf O O O O O O O O O O O O Hf O O O Hf O Hf O O O O O O Hf O Hf O O Hf Hf Hf O O Hf O O O Hf Hf O O O O Hf O Hf Hf O Hf O Hf O Hf O O Hf Hf O O O Hf O O O Hf O Cs O O Cs Cs Cs O Cs Cs Cs Cs", "tags": "011001110001000011001101111100011001001110000010100101100001111000110011111211222221112122211112112122211122112122221122112121221122211222111212111111111111", "positions_angstrom": [[9.02, 7.674, 6.347], [3.702, 7.004, 13.436], [1.194, 6.254, 10.8], [6.569, 7.898, 8.957], [5.704, 0.952, 7.999], [0.252, 8.457, 12.408], [5.391, 6.728, 13.324], [2.308, 1.949, 9.83], [7.184, 9.766, 6.409], [5.627, 4.313, 5.781], [6.888, 3.154, 7.666], [1.284, 3.764, 11.689], [9.786, 10.264, 6.307], [10.114, 6.482, 6.685], [3.222, 9.884, 6.627], [6.782, 3.162, 6.037], [3.036, 6.827, 14.83], [8.761, 10.425, 13.762], [4.653, 4.762, 7.047], [9.652, 3.538, 6.322], [5.734, 6.03, 10.681], [8.348, 7.759, 13.355], [3.261, 10.345, 8.179], [5.787, 2.8, 10.027], [5.211, 5.613, 12.143], [2.589, 6.298, 10.025], [2.187, 9.865, 10.512], [9.475, 7.577, 12.213], [9.175, 4.836, 8.943], [6.327, 1.685, 5.547], [5.993, 0.391, 6.475], [7.213, 9.987, 10.531], [3.396, 8.928, 11.185], [0.166, 2.249, 6.18], [3.303, 5.57, 6.622], [9.842, 5.887, 12.423], [5.41, 5.811, 8.012], [2.508, 6.942, 7.039], [3.604, 7.509, 10.453], [5.366, 2.746, 11.595], [7.822, 8.7, 9.703], [2.224, 7.022, 8.632], [3.272, 8.268, 6.547], [9.987, 6.098, 8.277], [8.67, 9.215, 6.837], [1.891, 0.118, 6.006], [8.688, 7.786, 10.718], [4.352, 3.371, 7.883], [6.055, 1.388, 12.113], [10.084, 5.055, 5.875], [0.534, 0.724, 6.709], [9.806, 4.346, 10.322], [1.067, 7.062, 6.328], [4.674, 9.91, 11.059], [5.82, 4.1, 12.386], [8.748, 9.251, 8.459], [8.274, 3.358, 5.466], [9.363, 3.619, 7.905], [5.638, 2.512, 8.472], [3.748, 2.777, 11.716], [6.107, 10.28, 11.729], [3.549, 5.718, 12.302], [0.287, 5.077, 11.398], [4.597, 10.316, 5.907], [0.81, 0.624, 8.339], [6.348, 6.304, 9.212], [2.564, 3.31, 10.735], [7.759, 9.203, 14.015], [2.168, 0.381, 9.229], [7.698, 5.417, 9.207], [6.375, 9.466, 13.051], [2.993, 4.679, 9.893], [0.339, 7.766, 19.692], [9.11, 9.085, 19.266], [7.329, 9.024, 21.231], [2.1, 0.943, 24.477], [2.101, 10.451, 20.744], [7.366, 6.328, 21.012], [3.849, 7.342, 24.909], [3.849, 10.148, 24.85], [7.348, 10.15, 24.857], [7.351, 2.092, 24.908], [3.85, 4.899, 24.855], [5.424, 1.29, 19.223], [7.327, 3.818, 21.16], [3.836, 6.305, 21.015], [9.09, 4.946, 22.901], [2.086, 9.022, 19.246], [9.098, 7.667, 23.094], [9.099, 0.945, 24.48], [5.598, 10.194, 22.896], [3.848, 1.046, 21.2], [2.074, 6.567, 19.14], [5.603, 10.436, 20.76], [0.358, 9.033, 21.237], [2.1, 6.193, 24.482], [0.333, 3.821, 21.132], [9.142, 1.354, 19.225], [9.089, 10.194, 22.895], [2.231, 3.822, 19.31], [7.348, 4.901, 24.863], [5.599, 4.945, 22.9], [5.601, 0.944, 24.481], [5.462, 3.82, 19.234], [5.626, 5.138, 20.746], [3.86, 9.012, 21.207], [3.849, 2.09, 24.907], [0.35, 3.53, 23.382], [0.398, 2.525, 19.306], [2.061, 5.167, 20.777], [2.097, 4.941, 22.899], [7.24, 2.269, 17.364], [3.852, 8.779, 23.378], [2.1, 2.415, 23.09], [5.6, 7.666, 23.096], [2.097, 10.19, 22.894], [3.834, 7.745, 19.67], [9.081, 5.098, 20.713], [0.347, 10.149, 24.847], [0.35, 7.342, 24.907], [5.607, 9.047, 19.21], [0.41, 1.039, 20.905], [0.35, 8.778, 23.377], [7.32, 1.023, 20.87], [7.35, 3.535, 23.384], [9.123, 10.51, 20.756], [7.351, 7.343, 24.91], [3.85, 3.53, 23.381], [2.271, 1.31, 19.187], [7.323, 2.487, 19.293], [0.351, 2.09, 24.906], [9.098, 6.196, 24.485], [5.602, 2.417, 23.095], [5.603, 6.6, 19.175], [7.368, 7.78, 19.682], [5.601, 6.194, 24.485], [9.1, 2.418, 23.093], [0.348, 4.9, 24.852], [9.042, 3.86, 19.152], [3.855, 2.482, 19.794], [3.866, 3.822, 21.298], [2.1, 7.664, 23.092], [0.326, 6.33, 21.037], [7.349, 8.784, 23.381], [7.304, 8.849, 15.49], [2.641, 4.306, 16.677], [9.106, 6.623, 19.117], [0.504, 2.62, 17.361], [1.268, 0.026, 13.949], [8.935, 4.185, 16.302], [9.256, 10.786, 16.734], [3.268, 8.465, 12.744], [5.383, 10.774, 16.626], [9.575, 1.102, 11.242], [0.113, 7.245, 15.548], [6.035, 6.455, 16.231]]}, "run_times": ["melt and quench of 2 cells with the learned potential PET-MAD, 64 runs (156 atoms): 2,062 to 5,764 s each on 4 vCPUs (AMD EPYC, Intel Xeon).", "r²SCAN relaxation, 125 runs (156 atoms): 145 to 1,074 s each on 16 vCPUs (AMD EPYC, Intel Xeon).", "HSE06 single point, 4 runs (156 atoms): 440 to 993 s each on 16 vCPUs (AMD EPYC, Intel Xeon)."]}